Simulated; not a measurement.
{"formula": "Ta9VO25", "space_group": "I-4", "property": "point defect", "of": {"defect": "Si on V's site"}, "method": {"name": "DD-RSH-CAM supercell at one k-point, with the atoms held where r²SCAN left them after a search in PBEsol (or, for a state with two separate holes, where PBEsol+U then moved them), and corrected for its size", "program": "VASP 6.6.1, with our DFT code for the band gap and the permittivities, and pydefect 0.10.1 for the correction", "known_error": "Four deep acceptors' levels were 0.4 to 1.2 eV deeper than measured. No level for a second hole on a separate O was checked against measurement."}, "notes": ["Charges from +1 to −1 were calculated, in a supercell of 105 atoms whose images lie 11.5 Å apart. There, at one mean-value k-point, away from Γ, VASP relaxed seven defect structures with PBEsol, and then, with r²SCAN, the best at each charge that the defect held. A relaxation stops, often at its first step in the second functional, once it is predicted to gain under 4 meV more in the first or 8 meV in the second, and that gain is counted. One that runs out of steps may have up to 50 meV left. The size correction (after Kumagai and Oba) uses a static permittivity of 35 to 55 by axis.", "VASP then ran DD-RSH-CAM on four of the defect's structures and on the perfect cell, with the atoms held. Those are the states that were stable in r²SCAN or might become so, and the hybrid hasn't tested any other charge. The valence-band top is the perfect cell's highest level, moved by r²SCAN's step from its k-point to the true top, and the gap of 5.3 eV is DD-RSH-CAM's by our DFT code. These values leave out spin–orbit coupling, which hardly changes the ground state's gap. DD-RSH-CAM's share of exact exchange falls from 100% at short range to 21% at long range, which is the inverse of the crystal's electronic permittivity, and is half way between at 0.4 Å. Where a band edge is made of d levels whose shell isn't full, DD-RSH-CAM's gap can be far too wide: by 1 to 3 eV in the monoxides from MnO to NiO (Liu et al., 2020, J. Phys.: Condens. Matter 32, 015502). In our tests it is 0.7 eV too wide in TiO₂, whose shell is empty, and in LiCoO₂, whose cobalt has no moment, it is 6.5 eV where HSE06 gives 4.2.", "The remaining notes are on the crystal's structure and ground state.", "In our tests on thirteen oxides of pentavalent V, the gap in r²SCAN was from 13% narrower than the measured one to 30% wider, and more often wider."], "caution": "Some of these results are doubtful; see the notes after them.", "values": {"host_band_gap_eV": 5.29, "stable_charges": [1, 0, -1], "further_charges_may_be_stable": true, "transition_levels": [{"charges": "+1/0", "above_valence_band_eV": 1.44, "below_conduction_band_eV": 3.84}, {"charges": "0/-1", "above_valence_band_eV": 1.69, "below_conduction_band_eV": 3.59}]}, "structure": {"cell": {"a": 15.734, "c": 3.828}, "sites": [["Ta", "2a", 0, 0, 0], ["Ta", "8g", 0.1033, 0.2201, 0.9984], ["Ta", "8g", 0.1184, 0.6764, 0.997], ["V", "2c", 0, 0.5, 0.25], ["O", "2b", 0, 0, 0.5], ["O", "8g", 0.0114, 0.7211, 0.9954], ["O", "8g", 0.052, 0.1157, 0], ["O", "8g", 0.0563, 0.4275, 0.4885], ["O", "8g", 0.1128, 0.2524, 0.4975], ["O", "8g", 0.1475, 0.6585, 0.5024], ["O", "8g", 0.1767, 0.7833, 0.0066]], "relaxed_in": "r²SCAN", "starting_structure": "a calculated one from the Materials Project"}, "ground_state": {"method": "r²SCAN", "program": "our DFT code", "energy_above_hull_meV_per_atom": 0, "magnetic_order": "none"}, "notes_on_the_results": {"notes": ["At a charge of +1, DD-RSH-CAM was also run on a state with two holes on separate O atoms and parallel spins, which PBEsol and r²SCAN seldom keep. For its structure, VASP relaxed the state at a charge of 0 in PBEsol with a Hubbard U of 7 eV on O's 2p shell. It then started a second hole on each of two likely O atoms nearby, in turn, and kept the lowest result. The atoms' moves as that hole settled were added to the structure that the hybrid has at 0, and the atoms were held there. No energy here includes the U. With its holes 2.7 Å apart, and both 1.6 Å from the defect, it lies 0.40 eV below the search's own state at a charge of +1, and so is the one that counts. The search's state has no spin, and holds both holes in an O–O bond of 1.60 Å, a peroxide. The search may have missed a peroxide on another pair of O atoms that is lower than either state. That would put the second hole's level further above the valence-band top, and could leave the charge between the two levels unstable. The separate holes were calculated on no other pair of O atoms, nor with opposed spins, so a state with two holes may lie lower than any here. Nor was a third hole started on a further O, which might add a level.", "As the Fermi level rises through the gap, the defect's charge goes from +1 to 0, then −1. (+1/0) lies 1.44 eV above the valence-band top and 3.84 eV below the conduction-band bottom. (0/−1) lies 1.69 eV above the valence-band top and 3.59 eV below the conduction-band bottom.", "Counting from the valence-band top, the study from r²SCAN's energies, in HSE06's gap of 4.0 eV, has (0/−1) at 0.96 eV. That puts (0/−1) 3.09 eV below HSE06's conduction-band bottom. That study's energy at a charge of 0 isn't plain r²SCAN's, whose self-interaction tends to spread a carrier. The trapped hole's energy is taken from its orbital, as calculated in the same structure without that carrier. That study's figures are by VASP.", "At a charge of −1, it has 4 O at 1.64 Å, where V had 4 O at 1.71 Å. At a charge of 0, with one unpaired electron and 74% of the atoms' spin on one O, it has 4 O at 1.61 to 1.67 Å, where V had 4 O at 1.71 Å. At a charge of +1, with two unpaired electrons and 74% of the atoms' spin on two O, it has 4 O at 1.57 to 1.70 Å, where V had 4 O at 1.71 Å.", "At a charge of +1, DD-RSH-CAM leaves a force of 2.0 eV/Å, net of any in the perfect cell, on an atom, so that state might gain up to some tenths of an eV by relaxing. With self-interaction taken out, the study in r²SCAN traps a hole 0.96 eV from the valence-band top, at a charge of 0. Methods can differ by half an eV or more on such a carrier, even on one structure.", "Except in the state with two separate holes, each charge's spin was chosen in PBEsol, at a k-point that splits degenerate levels, so a higher one may be the true one. Only the nearest neighbours are listed, so longer bonds may be left out.", "In the study in r²SCAN, the defect traps its first hole 0.37 eV more deeply than the perfect crystal does, and in the hybrid it binds its second 0.25 eV less deeply than its first. So the last hole at a charge of +1 may be bound hardly more deeply, if at all, than one that traps itself in the perfect crystal: it may belong or pass to the host, and that charge may not be stable."]}, "run_times": {"this_property": ["Our DFT code, r²SCAN DFPT permittivity and Born charges with their ground state (35 atoms, 24 k-points, further k-points of its own for the field's response): 47 s on 16 vCPUs (AMD EPYC).", "Our DFT code, RPA@r²SCAN dielectric matrix at one q-point with its ground state (35 atoms, 3 k-points, 1,977 empty bands, 150 eV screening cutoff): 2.6 min on 16 vCPUs (AMD EPYC).", "Our DFT code, DD-RSH-CAM single point (35 atoms, 24 k-points): 4.2 min on 16 vCPUs (AMD EPYC).", "Our DFT code, DD-RSH-CAM's screened stand-in single point with band energies (35 atoms, 24 k-points, bands at 3 k-points): 6.2 min on 16 vCPUs (AMD EPYC).", "Our DFT code, r²SCAN single point (35 atoms, 24 k-points): 26 s on 4 vCPUs (AMD EPYC).", "Our DFT code, HSE06 single point with band energies (35 atoms, 24 k-points, bands at 3 k-points): 5.2 min on 16 vCPUs (AMD EPYC).", "Our DFT code, r²SCAN single point with band energies (35 atoms, 40 k-points, bands at 4 k-points): 15 s on 16 vCPUs (AMD EPYC).", "Our DFT code, r²SCAN DFPT Γ-point phonons, permittivity and Born charges with their ground state (35 atoms, 24 k-points, further k-points of its own for the field's response): 2.6 min on 16 vCPUs (AMD EPYC).", "Our DFT code, r²SCAN DFPT Γ-point phonons with their ground state (35 atoms, 80 k-points): 4.8 min on 16 vCPUs (AMD EPYC).", "pydefect, finite-size charge corrections, 13 runs: 2 to 6 s each on 4 vCPUs, summing to 40 s.", "Its runs, timed or not, include those on the perfect crystal, and the semilocal search for the defect's structures."]}}